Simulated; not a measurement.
{"formula": "Ca8PdAu2", "space_group": "Cm", "property": "plasma frequency and Fermi velocity", "method": {"name": "r²SCAN", "program": "The DFT code and BoltzTraP2 26.3.1", "known_error": "In our tests on 28 metals, its plasma frequencies missed the measured ones by 13% in the median and were mostly too high, most of all in the magnets Fe and FeSn, at 1.7 and 2.6 times the measured."}, "notes": ["BoltzTraP2 interpolated the bands from 1256 irreducible k-points. The sums over the Fermi surface are at 300 K, without spin–orbit coupling. The plasma frequency is Drude's, unscreened. All electrons are taken to have one mean free path λ, which isn't calculated. Correlations that make electrons heavier are left out."], "structure": {"cell": {"a": 8.865, "b": 13.166, "c": 6.456, "beta": 109.86}, "sites": [["Ca", "2a", 0, 0, 0], ["Ca", "2a", 0.2908, 0, 0.6217], ["Ca", "4b", 0.1366, 0.2936, 0.7935], ["Ca", "4b", 0.3493, 0.3703, 0.392], ["Ca", "4b", 0.435, 0.1326, 0.1854], ["Pd", "2a", 0.6395, 0, 0.0064], ["Au", "4b", 0.1528, 0.1851, 0.326]], "relaxed_in": "r²SCAN", "starting_structure": "a calculated one from the Alexandria database"}, "values": {"plasma_frequency_eV": 2.54, "rms_fermi_velocity_1e5_m_per_s": 3.39, "resistivity_times_mean_free_path_1e-16_ohm_m2": 27.5, "lowest_plasma_frequency_eV": 2.24, "highest_plasma_frequency_eV": 2.73, "resistivity_times_mean_free_path_along_best_axis_1e-16_ohm_m2": 24.2, "resistivity_times_mean_free_path_along_worst_axis_1e-16_ohm_m2": 32.4}, "ground_state": {"method": "r²SCAN", "program": "dft", "energy_above_hull_meV_per_atom": 80, "magnetic_order": "none"}, "notes_on_the_results": {"notes": ["The plasma frequency is 2.73 eV at 9° from a, 2.64 along b and 2.24 at 9° from the normal to the ab plane, with a root mean square of 2.54. On their own k-mesh, these sums have 0.69 states per eV and atom at the Fermi level.", "The resistivity times λ is 24.2 × 10⁻¹⁶ Ω m² at 7° from a, 27.1 along b and 32.4 at 7° from the normal to the ab plane, with a harmonic mean of 27.5."]}, "run_times": {"this_property": ["r²SCAN single point with band energies, 7 runs (11 atoms, 150 k-points): from 27 s (bands at 172 k-points) to 2.2 min (bands at 1,256 k-points) on 16 vCPUs, summing to 6.3 min.", "BoltzTraP2, band interpolation and Boltzmann transport, 4 runs (11 atoms, 7 bands): from 3 s (69 irreducible k-points) to 11 s (1,256 irreducible k-points) on 4 vCPUs (AMD EPYC), summing to 21 s.", "Together these used 1.7 vCPU-hours."]}}